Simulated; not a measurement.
{"formula": "Zn2GaPN4", "space_group": "I-4", "property": "point defect", "of": {"defect": "interstitial H"}, "method": {"name": "r²SCAN supercell at one k-point, searched from several starting structures in PBEsol, corrected for its size, and set against HSE06's band edges", "program": "VASP 6.6.1, with our DFT code for the band edges and the permittivity, and pydefect 0.10.1 for the correction", "known_error": "Hydrogen's levels were 0.07 eV from measured ones on average in eight semiconductors, though in wide gaps it came out deep where a shallow state is also seen; formation energies were 0.5 eV off for Schottky and Frenkel pairs, nearly all in halides, and a like calculation of neutral oxygen vacancies was 0.8 eV off."}, "notes": ["Charges from +1 to −1 were calculated, in a supercell of 80 atoms whose images lie 9.6 Å apart. There, at one mean-value k-point, away from Γ, VASP relaxed eleven defect structures with PBEsol, and then, with r²SCAN, the best at each charge that the defect held. A relaxation stops, often at its first step in the second functional, once it is predicted to gain under 4 meV more in the first or 8 meV in the second, and that gain is counted. One that runs out of steps may have up to 50 meV left. The size correction (after Kumagai and Oba) uses a static permittivity of 9.9 to 10.0 by axis.", "Only its likeliest places were calculated, so a lower one may have been missed. Only the nearest neighbours are listed, so longer bonds may be left out. HSE06 often makes so wide a gap too narrow, by a few tenths of an eV or, in the widest, by over 2 eV, so levels may lie further from one edge or both than is given, and one just inside the true gap may be missed. The edges' error also passes into the formation energies of charged states, and of those with a shallow or localised carrier.", "The remaining notes are on the crystal's structure and ground state.", "The gap in r²SCAN is typically 20 to 30% too narrow, by our tests."], "caution": "The crystal's structure or ground state is in some doubt; see the notes after the results.", "structure": {"cell": {"a": 4.471, "c": 8.479}, "sites": [["Zn", "2a", 0, 0, 0], ["Zn", "2c", 0, 0.5, 0.25], ["Ga", "2b", 0, 0, 0.5], ["P", "2d", 0, 0.5, 0.75], ["N", "8g", 0.2047, 0.7216, 0.6363]], "relaxed_in": "r²SCAN", "starting_structure": "a calculated one from the Alexandria database"}, "values": {"host_band_gap_eV": 3.88, "stable_charges": [1, -1], "transition_levels": [{"charges": "+1/-1", "above_valence_band_eV": 3.03, "below_conduction_band_eV": 0.85}], "formation_energy_with_fermi_level_at_valence_band_top_eV": {"+1": -0.26, "-1": 5.79}, "formation_energy_with_fermi_level_in_mid_gap_eV": 1.68, "growth_for_these_energies": {"favours_the_defect": "most", "chemical_potentials_from_elements_at_0_K_eV": {"H": -0.71}, "in_equilibrium_with": ["H₂ gas at 1000 K and 1 bar"]}}, "ground_state": {"method": "r²SCAN", "program": "our DFT code", "energy_above_hull_meV_per_atom": 12, "magnetic_order": "none"}, "notes_on_the_results": {"notes": ["Aligned by the mean electrostatic potential, HSE06's valence-band top lies 0.68 eV below r²SCAN's, and its conduction-band bottom 0.31 eV above r²SCAN's, whose gap is 2.89 eV with the supercell's settings. Unless it is said below, a deep level stays put while those edges move, so its depth changes by that edge's shift.", "The level (+1/−1) takes more than one electron at once (negative U), and there the charge 0 lies 0.81 eV higher by a hydrogen-like estimate.", "At a charge of +1, it has 1 N at 1.04 Å. At a charge of −1, it has 2 Zn at 1.67 to 1.78 Å and 1 Ga at 1.70 Å.", "H₂ is taken as no richer than at 1000 K and 1 bar, and all else is at 0 K. With the Fermi level less than 0.26 eV above the valence-band top its energy is below zero, so it would form until it had pushed the Fermi level back.", "The remaining notes are on the crystal's structure and ground state.", "The crystal lies 12 meV per atom above another structure of this formula, one from our own calculations in space group Pc."]}, "run_times": {"this_property": ["Our DFT code, r²SCAN single point (8 atoms, 5×5×5 k-mesh): 6 s on 4 vCPUs (AMD EPYC).", "Our DFT code, HSE06 single point with band energies (8 atoms, 5×5×5 k-mesh, bands at 3 k-points): 32 s on 16 vCPUs (AMD EPYC).", "Our DFT code, r²SCAN single point with band energies (8 atoms, 245 k-points, bands at 4 k-points): 9 s on 4 vCPUs (AMD EPYC).", "Our DFT code, r²SCAN DFPT Γ-point phonons, permittivity and Born charges with their ground state (8 atoms, 5×5×5 k-mesh, further k-points of its own for the field's response): 9 s on 16 vCPUs (AMD EPYC).", "pydefect, finite-size charge corrections, 14 runs: 2 to 4 s each on 4 vCPUs (AMD EPYC), summing to 37 s.", "Its runs, timed or not, include those on the perfect crystal, and any on an element, but not those behind its hull of competing phases."]}}